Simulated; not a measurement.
{"formula": "Sr4P2O", "space_group": "I4/mmm", "property": "phonon spectrum", "method": {"name": "harmonic phonons by finite displacements in r²SCAN+rVV10", "program": "Our DFT code for the forces and phonopy 4.13 for the interpolation, with our own scripts for the force constants and sums", "known_error": "In our tests of r²SCAN, 11 of 136 crystals with a measured structure had an imaginary mode, and in 7 crystals whose lowest mode was at 20i to 73i cm⁻¹, VASP's lay within 9 cm⁻¹ of it."}, "notes": ["The force constants are from frozen waves at 10 distinct wavevectors, on a superlattice that is at least 13 Å across.", "The LO–TO splitting is from Born charges and ε∞ found by perturbation theory in our DFT code with r²SCAN.", "The optical frequencies at Γ are without the shift of the longitudinal modes.", "The zone's boundary is listed only where a wave doubles the cell.", "The dispersion's lines are in the reciprocal axes of the conventional cell, and run from Γ up to the wave that doubles the primitive cell. A point with * is interpolated, which is least sure for the lowest branches, and can make a real mode imaginary. At ζ = 0 the longitudinal modes have their shift for that direction.", "A negative frequency is an imaginary one.", "Wavevectors q are in the reciprocal axes of the conventional cell.", "The remaining notes are on the crystal's structure and ground state.", "The gap in r²SCAN+rVV10 is typically 20 to 30% too narrow, by our tests."], "caution": "Some of these results are doubtful; see the notes after them.", "values": {"has_imaginary_modes": true, "most_imaginary_frequency_cm-1": -22, "most_imaginary_at": "q = (1/2, 1/2, 0)", "highest_frequency_cm-1": 480, "optical_frequencies_at_gamma_cm-1": [60, 60, 77, 77, 86, 86, 134, 134, 139, 145, 145, 168, 168, 184, 239, 261, 388, 388], "highest_longitudinal_frequency_at_gamma_cm-1": 428, "frequencies_at_zone_boundary_cm-1": {"q = (1/2, 1/2, 0)": [-22, 27, 52, 57, 92, 103, 110, 114, 122, 158, 162, 162, 171, 174, 178, 187, 231, 233, 264, 473, 473], "q = (0, 0, 1)": [46, 46, 55, 55, 77, 80, 80, 84, 108, 133, 137, 137, 140, 140, 169, 169, 186, 289, 289, 388, 388], "q = (1/2, 0, 1/2)": [48, 55, 60, 71, 73, 94, 98, 102, 130, 145, 145, 148, 150, 157, 187, 206, 217, 247, 249, 395, 480]}, "dispersion_cm-1": {"(ζ, 0, 0)": {"ζ = 0": [0, 0, 0, 60, 72, 77, 77, 86, 86, 134, 139, 145, 145, 168, 168, 184, 222, 239, 261, 388, 428], "ζ = 1/4*": [38, 49, 54, 67, 72, 77, 82, 94, 103, 132, 139, 148, 162, 162, 187, 198, 223, 236, 253, 392, 455], "ζ = 1/2": [43, 60, 60, 71, 78, 81, 98, 115, 125, 143, 145, 145, 150, 160, 190, 195, 229, 240, 252, 395, 480], "ζ = 3/4*": [39, 59, 64, 65, 78, 83, 84, 90, 126, 126, 139, 144, 156, 164, 170, 191, 201, 262, 264, 393, 445], "ζ = 1": [46, 46, 55, 55, 77, 80, 80, 84, 108, 133, 137, 137, 140, 140, 169, 169, 186, 289, 289, 388, 388]}, "(ζ, ζ, 0)": {"ζ = 0": [0, 0, 0, 60, 72, 77, 77, 86, 86, 134, 139, 145, 145, 168, 168, 184, 222, 239, 261, 388, 428], "ζ = 1/8*": [35, 40, 55, 62, 62, 68, 85, 87, 97, 135, 137, 150, 154, 173, 183, 184, 219, 237, 256, 400, 437], "ζ = 1/4": [48, 53, 60, 64, 65, 76, 92, 110, 124, 131, 144, 152, 163, 178, 188, 209, 215, 234, 248, 431, 455], "ζ = 3/8*": [24, 44, 54, 59, 86, 87, 117, 118, 119, 143, 153, 158, 174, 176, 182, 196, 232, 234, 253, 461, 469], "ζ = 1/2": [-22, 27, 52, 57, 92, 103, 110, 114, 122, 158, 162, 162, 171, 174, 178, 187, 231, 233, 264, 473, 473]}, "(0, 0, ζ)": {"ζ = 0": [0, 0, 0, 60, 60, 77, 86, 86, 118, 134, 134, 139, 145, 145, 168, 168, 229, 261, 298, 388, 388], "ζ = 1/4*": [15, 15, 27, 60, 60, 77, 85, 85, 116, 134, 134, 139, 144, 144, 168, 168, 221, 266, 298, 388, 388], "ζ = 1/2": [29, 29, 53, 60, 60, 77, 83, 83, 113, 135, 135, 137, 143, 143, 168, 168, 206, 275, 296, 388, 388], "ζ = 3/4*": [40, 40, 58, 58, 74, 77, 81, 81, 110, 135, 136, 136, 141, 141, 169, 169, 192, 283, 293, 388, 388], "ζ = 1": [46, 46, 55, 55, 77, 80, 80, 84, 108, 133, 137, 137, 140, 140, 169, 169, 186, 289, 289, 388, 388]}}, "density_of_states": {"bin_width_cm-1": 25, "percent_of_modes": [1, 7, 13, 12, 8, 13, 12, 9, 5, 6, 4, 0, 0, 0, 0, 2, 2, 2, 3, 1], "percent_imaginary": 0.2}, "mean_frequency_cm-1": null, "zero_point_energy_meV_per_atom": null, "vibrational_entropy_J_per_K_mol_atoms": null, "isochoric_heat_capacity_J_per_K_mol_atoms": null}, "structure": {"cell": {"a": 4.785, "c": 15.935}, "sites": [["Sr", "4c", 0, 0.5, 0], ["Sr", "4e", 0, 0, 0.1748], ["P", "4e", 0, 0, 0.3647], ["O", "2a", 0, 0, 0]], "relaxed_in": "r²SCAN+rVV10", "starting_structure": "a calculated one from the Materials Project"}, "ground_state": {"method": "r²SCAN+rVV10", "program": "our DFT code", "energy_above_hull_meV_per_atom": 0, "magnetic_order": "none"}, "notes_on_the_results": {"notes": ["There are imaginary modes at 1 of the 10 wavevectors that were calculated. The lowest calculated mode is 22i cm⁻¹ at q = (1/2, 1/2, 0). It has 97% of its kinetic energy on Sr. Sr moves furthest. So the crystal would probably distort at 0 K, unless zero-point motion prevents it. Heat can make such a structure stable, which harmonic phonons can't show.", "The sums over the modes don't count as values, since they need every mode to be real. With every imaginary mode, which is 0.2% of all, taken as a real one of the same size, the sums over the zone give a mean frequency of 163 cm⁻¹, a zero-point energy of 30.4 meV per atom, and at 298 K an entropy of 37.0 and a heat capacity of 23.3 J/(K·mol of atoms). The lowest gap in the spectrum runs from 299 to 388 cm⁻¹."]}, "run_times": {"this_property": ["Our DFT code, r²SCAN+rVV10 single point (7 atoms, 256 k-points): 12 s on 4 vCPUs (AMD EPYC).", "Our DFT code, r²SCAN+rVV10 single point, 48 runs: from 10 s (7 atoms, 256 k-points) to 65 s (28 atoms, 64 k-points) on 16 vCPUs, summing to 22 min.", "Our DFT code, r²SCAN DFPT permittivity and Born charges with their ground state (7 atoms, 100 k-points, 600-point k-mesh for the density and further k-points of its own for the field's response): 85 s on 4 vCPUs (Intel Xeon 6975P-C).", "phonopy, phonon spectrum and thermal properties from given force constants (7 atoms): 2 s on 4 vCPUs (AMD EPYC).", "phonopy, phonon density of states from given force constants (7 atoms): 3 s on 4 vCPUs (AMD EPYC).", "phonopy, phonon dispersion from given force constants (7 atoms): 2 s on 4 vCPUs (AMD EPYC).", "Together these used 5.9 vCPU-hours."]}}